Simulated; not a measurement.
{"formula": "Ba2FeO4", "space_group": "P2_1/c", "property": "a calculation that gave no result", "of": {"calculation": "the dielectric response"}, "method": {"name": "the dielectric response, for the crystal as relaxed in r²SCAN+U (U = 2.5 eV on Fe)", "program": "dft"}, "notes": ["Perturbation theory here doesn't take r²SCAN+U with spin. So this calculation moves atoms for the vibrations and the Born charges, and takes the electronic permittivity from HSE06, or failing that from PBEsol. It also repeats the whole in PBEsol, for comparison.", "The remaining notes are on the crystal's structure and ground state.", "A real form can lie above another if it is made at high pressure or temperature. DFT can also misrank two forms, as r²SCAN puts rutile above anatase, and hcp Co above bcc.", "In our tests on oxides, the gap in r²SCAN with a U missed measured ones by 0.5 eV on average, and was about as often too wide as too narrow.", "r²SCAN+U can choose the wrong magnetic order, or give one to a crystal that really has none."], "structure": {"cell": {"a": 6.136, "b": 7.672, "c": 11.484, "beta": 118.31}, "sites": [["Ba", "4e", 0.0251, 0.0065, 0.3032], ["Ba", "4e", 0.3213, 0.6536, 0.5782], ["Fe", "4e", 0.3414, 0.2218, 0.5836], ["O", "4e", 0.1294, 0.1871, 0.1324], ["O", "4e", 0.2429, 0.1639, 0.929], ["O", "4e", 0.3114, 0.5056, 0.1016], ["O", "4e", 0.3326, 0.7433, 0.3387]], "relaxed_in": "r²SCAN+U (U = 2.5 eV on Fe)", "starting_structure": "a measured one from the Crystallography Open Database"}, "ground_state": {"method": "r²SCAN+U", "program": "dft", "energy_above_hull_meV_per_atom": 34, "magnetic_order": "antiferromagnetic"}, "notes_on_the_results": {"notes": ["It was stopped before it finished.", "The remaining notes are on the crystal's structure and ground state.", "The crystal lies 34 meV per atom above another structure of this formula, one from our own calculations in space group Cmce."]}, "run_times": {"this_calculation": ["r²SCAN+U finite-difference Γ-point phonons with their ground state, unfinished (56 atoms, 24 k-points, spin-polarised): 6.0 h on 16 vCPUs (AMD EPYC)."]}}